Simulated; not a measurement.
{"material": "amorphous Hf₃₃La₂₆Al₂₄Y₁₇ oxide", "nominal_atomic_percent": {"Al": 9.01, "Hf": 12.38, "La": 9.76, "O": 62.48, "Y": 6.38}, "how_its_cells_were_made": "The learned potential PET-MAD-S 1.6 cooled 6 melts of about 100 atoms (starting temperature 4200 to 4500 K) at 91 to 99 K/ps, with its pressure corrected to DFT's, to 45% of their starting temperature, and then to 300 K in a few ps. VASP, in r²SCAN+rVV10 without spin, then relaxed each glass's atoms and volume at 0 K. Springs kept the hot anions from pairing. So fast a quench leaves more disorder than a real glass has, and the composition may really crystallise or unmix.", "cell": "Number 5 of 6. One cell's values scatter about the glass's.", "atoms_in_the_cell": {"Al": 9, "Hf": 12, "La": 10, "O": 63, "Y": 7}, "structure": {"method": "A learned potential's quench, last relaxed in r²SCAN+rVV10 by our DFT code.", "cubic_cell_side_angstrom": 11.121, "positions_angstrom": {"Al": [[7.48, 9.51, 9.33], [9.42, 7.21, 4.28], [0.64, 8.91, 5.24], [9.9, 10.89, 4.36], [5.39, 7.87, 0.33], [3.24, 0.86, 6.7], [0.68, 6.68, 10.47], [1.82, 1.2, 9.49], [4.82, 9.82, 8.01]], "Hf": [[7.27, 2.61, 3.6], [3.6, 7.16, 6.16], [4.55, 3.63, 5.3], [5.74, 7.6, 3.83], [0.05, 8.36, 2.04], [10.27, 4.0, 5.48], [7.78, 3.61, 7.99], [10.19, 4.43, 2.14], [8.68, 6.81, 10.92], [7.27, 5.52, 5.66], [4.58, 10.65, 11.08], [2.95, 5.27, 0.19]], "La": [[2.09, 5.64, 3.4], [4.89, 2.37, 8.98], [10.1, 7.15, 7.56], [3.35, 10.02, 3.16], [6.66, 0.05, 5.8], [7.63, 9.97, 2.09], [6.14, 4.94, 1.02], [3.79, 2.32, 1.76], [8.08, 1.67, 10.66], [10.3, 0.69, 7.49]], "O": [[10.93, 9.74, 8.0], [5.9, 0.9, 10.43], [0.37, 4.05, 3.85], [0.56, 9.9, 0.96], [10.52, 1.12, 3.43], [6.47, 9.32, 7.93], [6.17, 7.32, 1.88], [6.41, 9.35, 10.84], [3.82, 5.16, 2.01], [5.77, 2.05, 4.9], [6.57, 4.09, 9.63], [3.06, 5.21, 5.57], [0.21, 0.87, 10.11], [0.37, 10.64, 5.24], [4.77, 0.27, 1.85], [4.36, 6.56, 10.74], [1.76, 2.89, 9.07], [8.98, 3.71, 3.54], [8.56, 10.9, 9.28], [4.18, 8.97, 1.08], [4.76, 0.36, 7.44], [3.04, 0.37, 5.07], [7.73, 0.68, 3.57], [10.19, 8.2, 5.5], [5.8, 4.34, 6.94], [7.67, 7.15, 4.24], [3.66, 6.2, 7.93], [1.29, 8.53, 3.62], [5.85, 9.52, 3.98], [9.09, 0.03, 0.8], [3.84, 9.03, 6.83], [2.01, 0.95, 2.38], [1.57, 7.89, 6.39], [8.29, 3.55, 6.0], [6.75, 6.76, 10.51], [1.1, 4.37, 1.11], [6.15, 4.57, 4.17], [10.41, 6.51, 2.96], [7.82, 5.82, 7.67], [0.1, 5.02, 7.02], [10.03, 2.88, 0.82], [0.64, 8.1, 9.57], [2.04, 0.36, 7.93], [8.74, 8.23, 9.36], [3.74, 7.5, 4.09], [3.16, 0.95, 10.59], [3.44, 2.66, 6.8], [1.25, 7.0, 0.98], [9.32, 5.84, 5.44], [9.64, 9.4, 3.29], [4.07, 3.74, 10.87], [0.15, 2.41, 6.14], [8.58, 5.31, 1.15], [5.66, 6.87, 5.88], [9.44, 8.27, 0.83], [3.87, 9.59, 9.43], [8.89, 11.1, 5.81], [3.18, 3.16, 3.88], [10.25, 5.87, 10.09], [6.53, 2.79, 1.81], [7.0, 1.85, 7.96], [9.4, 2.97, 8.96], [1.64, 5.43, 9.71]], "Y": [[1.35, 1.69, 4.37], [10.31, 9.8, 10.24], [1.93, 9.19, 8.21], [11.12, 0.88, 1.39], [2.12, 4.5, 7.58], [0.01, 3.69, 10.15], [5.73, 6.03, 8.63]]}}, "density": {"method": "The volume that VASP's r²SCAN+rVV10 gave after the learned potential's quench.", "known_error": "It was 4% from the measured density (root mean square) in 45 oxide glasses and dense films.", "g_per_cm3": 6.52}, "thermal_conductivity": {"method": "Calculated by the harmonic theory of Allen and Feldman, in r²SCAN+rVV10 without spin, by our plane-wave PAW DFT code. That relaxed the cell's atoms again at its volume, to 0.003 eV/Å, and found its force constants by perturbation theory, at 500 eV and Γ. They were interpolated to 4×4×4 wavevectors, with the long-ranged forces of the Born charges. A mode's diffusivity sums its couplings to the others by the heat flux, and we gave that sum's delta function a Gaussian's standard deviation of 1.1 meV, which is four spacings of the lower half of the modes. The modes have Bose–Einstein statistics, and the structure is frozen at every temperature. Anharmonicity, the long free paths of sound waves, any electrons' heat and a film's interfaces are left out.", "known_error": "It usually reads low, and it failed its check on films. For about 55 bulk oxide glasses at room temperature, it gave a median 0.8 of the measured value, and 0.65 to 1.1 for eight in ten. About a quarter of those were measured as diffusivities, which we multiplied by our own heat capacities. For 19 oxide and nitride films the median was 0.8 too, but that range was 0.5 to 1.6, and it predicted the changes between one laboratory's films no better than assuming none. In–Zn and In–Ga–Zn oxides read 0.45 to 0.75, and no oxide of Hf or Zr could be checked. Other temperatures are nearly unchecked, and the cold values can be much lower still, as Si₃N₄'s was at 100 K.", "cautions": ["Some of these results are doubtful; see the notes after them."], "at_300_k_w_per_m_k": 0.777, "along_x_y_and_z_at_300_k_w_per_m_k": [0.796, 0.77, 0.765], "by_temperature_w_per_m_k": {"100 K": 0.391, "150 K": 0.539, "200 K": 0.647, "250 K": 0.724, "300 K": 0.777, "400 K": 0.843, "500 K": 0.879, "600 K": 0.9}, "notes_on_the_results": {"cautions": ["In this cell, some interpolated modes away from Γ are imaginary, and are left out."]}}, "dielectric_response": {"method": "Perturbation theory in r²SCAN+rVV10 by our DFT code, on a shifted 2×2×2 mesh, with the ions' part from the harmonic modes at Γ. One soft mode can dominate that part in a cell.", "known_error": "These weren't themselves checked against measurements. In 356 oxide cells both constants were a median 2% above those of a method in VASP, whose static constant erred by about 25% against measured oxides. That one was 1.6 to 1.8 times too high for five of nine films with much La or Zr, and only 0.4 to 0.6 of the four highest measured constants, those of Nb₂O₅, SrTa₂O₆, LaLuO₃ and a bismuth borate.", "electronic_dielectric_constant": 3.9, "static_dielectric_constant": 27.8, "mean_born_charges_e": {"Al": 2.8, "Hf": 4.67, "La": 4.13, "O": -2.36, "Y": 3.73}}, "run_times": ["r²SCAN+rVV10 relaxation, perturbation theory with a field and Allen–Feldman sums in our DFT code (101 atoms): 768 s on 16 vCPUs (AMD EPYC)."]}